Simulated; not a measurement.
{"formula": "Hf2V3Ge", "space_group": "P6_3/mmc", "property": "a calculation that gave no result", "of": {"calculation": "magnetocrystalline anisotropy", "settings": {"functional": "r2SCAN", "self-consistent": false}}, "method": {"name": "magnetocrystalline anisotropy, for the crystal as relaxed in r²SCAN", "program": "dft"}, "notes": ["The remaining notes are on the crystal's structure and ground state.", "r²SCAN can give a metal moments that are too large, or that the real one lacks, and can choose the wrong order."], "caution": "The crystal's structure or ground state is in some doubt; see the notes after the results.", "structure": {"cell": {"a": 5.242, "c": 8.459}, "sites": [["Hf", "4f", "1/3", "2/3", 0.058], ["V", "6h", 0.8234, 0.6468, 0.25], ["Ge", "2a", 0, 0, 0]], "relaxed_in": "r²SCAN", "starting_structure": "a calculated one from the Materials Project"}, "ground_state": {"method": "r²SCAN", "program": "dft", "energy_above_hull_meV_per_atom": 41, "magnetic_order": "ferrimagnetic"}, "notes_on_the_results": {"notes": ["The anisotropy is not settled, since the spins' response to spin–orbit coupling comes out unstable. An unstable response may be the method's fault, or the calculated collinear order may be no minimum.", "The remaining notes are on the crystal's structure and ground state.", "In its magnetic order, a distortion strains the crystal by up to 0.4% and shifts atoms by up to 0.03 Å, which is averaged out in the structure that is given."]}, "run_times": {"this_calculation": ["r²SCAN single point with force-theorem magnetic anisotropy, stopped by an error, 3 runs (12 atoms, 180 k-points, spin-polarised): 71 s to 3.4 min each on 16 vCPUs, summing to 7.9 min."]}}